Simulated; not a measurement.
{"formula": "ScRu3C", "space_group": "Pm-3m", "property": "optical response and colour of a metal", "method": {"name": "r²SCAN", "program": "dft", "known_error": "In our tests on 21 metals, its reflectance near 633 nm missed the measured one by 4 percentage points in the median, but by 19 to 28 in copper, TiN and AuAl₂, and in an earlier test by 38 in VN."}, "notes": ["The spectrum is that of independent particles, without local fields or spin–orbit coupling. The free electrons' damping isn't calculated, but taken as 0.1 eV. The transitions between bands are smeared by 0.1 eV, and their lifetimes, which would smooth peaks and dips, are left out.", "A reflectance is a flat surface's at normal incidence, and the colour is that of its mirror reflection in daylight. They and ε are means over polarisations. The film is free-standing and has that mean ε, and the sunlight is AM1.5G. The sphere is far smaller than the wavelength, and a value for a range is a mean over photon energy.", "The lowest plasmon is taken as the first energy at which ε₁ rises through zero with an ε₂ under 2, or under 5 if that zero is sharp. The strongest peak of energy loss can lie far higher. Over 8 eV ε₁ often grazes zero, so the plasmon can be many eV wide, and another zero could have counted. Its energy hasn't been tested against measurement."], "structure": {"cell": {"a": 4.056}, "sites": [["Sc", "1a", 0, 0, 0], ["Ru", "3c", 0, 0.5, 0.5], ["C", "1b", 0.5, 0.5, 0.5]], "relaxed_in": "r²SCAN", "starting_structure": "a calculated one from the Materials Project"}, "values": {"unscreened_plasma_energy_of_free_electrons_eV": 4.36, "lowest_plasmon_eV": 10.12, "interband_onset_eV": null, "reflectance_percent": {"450 nm": 57, "550 nm": 50, "633 nm": 45, "650 nm": 45}, "permittivity_at_633_nm": {"ε1": 18, "ε2": 14}, "interband_ε2": {"0.5 eV": 57, "0.75 eV": 22, "1 eV": 18, "1.25 eV": 12, "1.5 eV": 12, "2 eV": 14, "3 eV": 33, "5 eV": 10}, "colour_CIELAB": {"L*": 75, "a*": 0, "b*": -7, "C*": 7}, "sunlight_absorbed_by_an_opaque_piece_percent": 49, "daylight_through_a_10_nm_film_percent": 20, "absorption_of_a_small_sphere_in_water_um2_per_um3": {"400 to 700 nm": 5.8, "700 to 1350 nm": 5.9}, "mean_interband_ε2_from_800_to_2500_nm": 21}, "ground_state": {"method": "r²SCAN", "program": "dft", "energy_above_hull_meV_per_atom": 0, "magnetic_order": "none"}, "notes_on_the_results": {"notes": ["The mean ε₁ first rises through zero at 1.13 eV, but with an ε₂ of 16 that is too damped to count as a plasmon. The lowest zero that is sharp, or has little loss, is the plasmon at 10.12 eV.", "Up to 8 eV, the mean ε₂ of the transitions between bands has local peaks of 56 at 0.5 eV, 39 at 2.9 eV and 8.2 at 6.0 eV. It is already over 1 at 0.3 eV, the lowest energy that is looked at, so no onset is given. A clear window, in which it stays under 1 just above the plasmon, is looked for only where the plasmon lies under 5 eV.", "Between 0.5 and 5 eV, a small sphere of it in water absorbs with its most prominent peak at 1.20 eV, where its cross-section for each volume is 7.7 μm² per μm³ and ε is 2.8 + 14i. By 5 eV that cross-section has risen further, to 47. The sphere's plasmon needs ε₁ near −3.5 and a small ε₂."]}, "run_times": {"this_property": ["r²SCAN single point with independent-particle optics (5 atoms, 864 k-points, 42 empty bands): 65 s on 4 vCPUs (AMD EPYC)."]}}